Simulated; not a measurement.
{"formula": "Ag4Sb3Te8", "space_group": "C2/m", "property": "Bader charges", "method": {"name": "r²SCAN+rVV10, with Bader's analysis of the density", "program": "our DFT code", "known_error": "In our tests on over 100 crystals, our DFT code's and VASP's mean charges of an element differed by 0.01 e in the median, and by about 0.3 e at most, in perchlorates, where our DFT code's match a calculation with all the electrons."}, "notes": ["Sites are numbered by element in the order of the structure's list, and are given only where an element's atoms differ by 0.05 e or more.", "A Bader charge is not an oxidation state: in a salt it's usually smaller, and in an alloy it also counts how the atoms share the space.", "Our own script averages the atoms' charges, and gives any maximum of the density on a bond between two like atoms of a non-metal or metalloid to those atoms.", "Electrons between the atoms, as in an electride, count as an atom's unless the density has a maximum there.", "The values leave out spin–orbit coupling."], "structure": {"cell": {"a": 11.889, "b": 11.808, "c": 8.459, "beta": 134.47}, "sites": [["Ag", "2a", 0, 0, 0], ["Ag", "2c", 0, 0, 0.5], ["Ag", "4e", 0.25, 0.25, 0], ["Sb", "2d", 0, 0.5, 0.5], ["Sb", "4f", 0.25, 0.25, 0.5], ["Te", "4g", 0, 0.2324, 0], ["Te", "4h", 0, 0.2438, 0.5], ["Te", "4i", 0.227, 0, 0.9935], ["Te", "4i", 0.2961, 0, 0.5981]], "relaxed_in": "r²SCAN+rVV10", "starting_structure": "a calculated one from the Alexandria database"}, "values": {"mean_charges_e": {"Ag": 0.19, "Sb": 0.52, "Te": -0.29}, "charges_of_unlike_sites_e": {"Ag1": 0.14, "Ag2": 0.19, "Ag3": 0.2, "Sb1": 0.58, "Sb2": 0.49, "Te1": -0.22, "Te2": -0.31, "Te3": -0.24, "Te4": -0.38}, "mean_basin_volumes_Å3": {"Ag": 20.7, "Sb": 24.9, "Te": 33.3}}, "ground_state": {"method": "r²SCAN+rVV10", "program": "our DFT code", "energy_above_hull_meV_per_atom": 69, "magnetic_order": "none"}, "run_times": {"this_property": ["Our DFT code, r²SCAN+rVV10 single point with Bader charges (15 atoms, 200 k-points): 38 s on 16 vCPUs (Intel Xeon)."]}}